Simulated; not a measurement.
{"fragment": "cyclo[C(CHCH3)CCHCHCH]", "formula": "C7H7", "face": "NiSi(111)", "about": "Part of a network of reactions for the thermal atomic layer deposition of NiSi on itself. The slab was cut from the crystal at rev-vdW-DF2's lattice (a = 5.156, b = 3.364, c = 5.600 Å), and is 8.2 Å thick, with its lowest 57% of atoms held and Ni and Si outermost. In rev-vdW-DF2 it had the lowest surface energy, by only 1 to 3%, of 39 endings of 9 low-index faces that aren't polar, each in its smallest cell, at chemical potentials midway between those of the film's equilibria with its two neighbouring solids. In rev-vdW-DF2's tests of this slab with Cl, CO and an adatom, a finer k-mesh than the energies' moved an energy of adsorption by up to 0.01 eV (0.8%), a wider cell (where the site was the same) by 0.009 eV (0.7%), and more held layers by 0.03 eV (2.3%), where the percentages are of those energies' mean size.", "method": "Plane-wave PAW DFT. rev-vdW-DF2 made the structures and vibrations, from starts that learned potentials proposed, and r²SCAN+rVV10, optB88-vdW and RPBE are single points on those structures. optB88-vdW is close kin to rev-vdW-DF2, so their agreement shows little, and RPBE has no dispersion, so it binds large fragments too weakly. A star marks what is adsorbed. Each fragment is alone in its cell on a clean face, where a film that grows is crowded and rough. Energies are electronic, with no zero-point energy unless they say so. The slab is Ni42Si48, with its lowest 51 atoms held, in a cell of 1.16 nm² by 25 Å, with a dipole correction. Its k-mesh is 2×2 shifted for structures and 3×3 shifted for energies, which are extrapolated from a Gaussian smearing of 0.2 eV. Each energy had a search for lower electronic states. rev-vdW-DF2's also tested for a magnet, and the other methods have spin only where it found one. Free molecules and solids were relaxed in rev-vdW-DF2 too, in cells and meshes of their own, and each method has one cutoff for them and the slab. Atoms count as bonded within 1.22 times the sum of their covalent radii plus 0.1 Å, and hollows of different stacking aren't told apart. Wavenumbers are with the slab held still, so by the reduced mass the stretch of a bond to one of its atoms is too low, by up to about half where that atom is much the lighter.", "search": "The learned potential PET-MAD relaxed 112 starts, which were made by docking it at random sites. It then tried 96 changes to the lowest. Another learned potential relaxed 144 more starts. DFT relaxed 5 of the proposed structures.", "known_errors": ["Against 9 binding energies of H, O and small molecules on Ru, Rh and Ir, derived from measurements, the mean absolute error was 0.33 eV (29% of the mean size) in rev-vdW-DF2, 0.49 (43%) in r²SCAN+rVV10, 0.33 (29%) in optB88-vdW and 0.29 (25%) in RPBE. In rev-vdW-DF2, all of them were too strong. RPBE's error is mostly that of NH₃ and two alkanes, which it binds too weakly or not at all. In rev-vdW-DF2, 7 differences between them of over 0.2 eV (0.61 on average) were 25% off, and 100% had the right sign. So rev-vdW-DF2 missed our pass mark (0.2 eV and 25%, with differences under 50% off and 85% right in sign). Trends between faces are barely tested. No measured case had a halogen, a precursor or a large ligand, or was on Mo or a compound.", "A random 75 early fragments were searched again, about three times as hard and from another seed. In rev-vdW-DF2 that found a state over 0.1 eV lower (3% of a mean formation energy) in 6 of them, by at most 0.8 eV. The larger ones among them had had about 50 to 65 starts on PET-MAD, where later ones have 112."], "first_starts_that_became_something_else_on_PET-MAD": {"[CH3][CH]1[C]2[C][CH][CH][CH]21*": 1}, "formation_energy_eV": {"reaction": "7 CH4(g) → cyclo[C(CHCH3)CCHCHCH]* + 10.5 H2(g)", "rev-vdW-DF2": 6.25, "r²SCAN+rVV10": 6.97, "optB88-vdW": 6.23, "RPBE": 8.4, "range": "2.17 eV, 31% of their mean size (0.74 eV without RPBE)", "signs": "agree"}, "in_rev-vdW-DF2": {"bonded": "C to 1 Si (×2); C to 1 Ni; C to 1 Ni and 1 Si", "bonds_to_the_slab_Å": {"C5–Si(s)": [1.92], "C7–Ni(s)": [2.33], "C8–Si(s)": [1.91], "C8–Ni(s)": [2.06], "C9–Si(s)": [2.02]}, "own_bonds_Å": {"C1–C5": 1.54, "C5–C7": 1.51, "C7–C8": 1.43, "C8–C9": 1.5, "C9–C11": 1.46, "C7–C13": 1.44, "C11–C13": 1.37}, "bader_charge_e": -1.85, "bader_charges_e": {"C1": 0.03, "C5": -0.59, "C7": -0.07, "C8": -0.79, "C9": -0.49, "C11": -0.04, "C13": -0.03}, "work_function_eV": {"clean": 4.92, "with_it": 4.36}, "d_band_centre_of_the_bonded_atoms_when_clean_eV": -2.02, "largest_move_of_a_slab_atom_Å": 0.28, "poses_and_their_eV_above_it_on_the_structures_mesh": [["C to 1 Si (×2); C to 1 Ni; C to 1 Ni and 1 Si", 0.0], ["C to 1 Si (×2); C to 1 Ni and 1 Si", 0.07], ["C to 1 Si (×3)", 0.11], ["C to 1 Si; C to 2 Si", 0.14], ["C to 1 Si (×3); C to 1 Ni (×2)", 0.57]], "structure_Å": "C1 0.00 0.00 2.78; H2 1.01 0.36 2.52; H3 -0.69 0.86 2.72; H4 0.02 -0.35 3.82; C5 -0.45 -1.12 1.84; H6 -1.48 -1.44 2.11; C7 0.45 -2.33 1.88; C8 1.60 -2.54 1.05; C9 2.21 -3.85 1.49; H10 3.31 -3.92 1.57; C11 1.44 -4.25 2.67; H12 1.66 -5.15 3.25; C13 0.40 -3.38 2.87; H14 -0.37 -3.46 3.63; Si(s) -0.43 -0.72 -0.04; Ni(s) 0.15 -3.06 -0.32; Si(s) 2.13 -1.36 -0.36; Si(s) 1.72 -5.02 -0.08"}, "run_times": ["a search for a fragment's poses with the learned potential PET-MAD (104 atoms): 982 s on 16 vCPUs (AMD EPYC).", "relaxations with a learned potential, and not DFT (104 atoms): 22 s on one shared H100.", "rev-vdW-DF2 relaxation of a slab, 6 runs (90 to 104 atoms): 40 to 240 s each on 16 vCPUs (AMD EPYC).", "rev-vdW-DF2 single point on a slab, with a search for lower electronic states, 4 runs (90 to 104 atoms): 27 to 452 s each on 16 vCPUs (AMD EPYC).", "r²SCAN+rVV10 single point on a slab, with a search for lower electronic states, 2 runs (90 to 104 atoms): 126 to 213 s each on 16 vCPUs (AMD EPYC).", "optB88-vdW single point on a slab, with a search for lower electronic states, 2 runs (90 to 104 atoms): 44 to 49 s each on 16 vCPUs (AMD EPYC).", "RPBE single point on a slab, with a search for lower electronic states, 2 runs (90 to 104 atoms): 29 to 65 s each on 16 vCPUs (AMD EPYC, Intel Xeon).", "rev-vdW-DF2 force constants of an adsorbate by finite differences in the DFT code, 3 runs (104 atoms): 627 to 679 s each on 16 vCPUs (AMD EPYC, Intel Xeon)."]}